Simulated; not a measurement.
{"formula": "MnCoGe", "space_group": "Pnma", "property": "dilute substitutional solute", "of": {"solute": "Ga"}, "method": {"name": "r²SCAN supercell, relaxed in a fixed cell and corrected for its strain", "program": "dft", "known_error": "In pure non-magnetic metals, plain r²SCAN missed 22 measured heats of solution by 0.13 eV on average and up to 0.5, 32 changes of volume by 0.6 Å³ and up to 3.8, with transition metals' the worst, and 18 bindings with a vacancy by 0.07 eV and up to 0.2, and all three heats at saturation were 0.3 to 0.7 eV too high; no compound was checked; no magnet was checked in this functional."}, "notes": ["One atom of Ga took the place of one of Ge or Co or Mn in a ferromagnetic supercell of 72 atoms that repeats every 9.8 Å, and the atoms were relaxed in the fixed cell. Each of three unlike sites was calculated.", "The remaining notes are on the crystal's structure and ground state.", "A real form can lie above another if it is made at high pressure or temperature. DFT can also misrank two forms, as r²SCAN puts rutile above anatase, and hcp Co above bcc.", "r²SCAN puts the magnetic metals Cr, Fe and Co too low in energy beside many of their compounds, so one that has been made can seem unstable, most of all where that element is among its competing phases.", "r²SCAN can give a metal moments that are too large, or that the real one lacks, and can choose the wrong order.", "r²SCAN's large moments on Mn made several metals' volumes over 5% too large in our tests."], "values": {"replaces": "Ge", "heat_of_solution_from_its_element_eV": 0.26, "chemical_potential_of_the_replaced_atom_for_that_heat_from_its_element_eV": 0.0, "heat_of_solution_at_saturation_eV": 0.42, "change_of_volume_Å3_per_solute_atom": -0.7}, "structure": {"cell": {"a": 5.903, "b": 3.828, "c": 6.89}, "sites": [["Mn", "4c", 0.0147, 0.25, 0.194], ["Co", "4c", 0.161, 0.25, 0.558], ["Ge", "4c", 0.2707, 0.25, 0.882]], "relaxed_in": "r²SCAN", "starting_structure": "a calculated one from the Materials Project"}, "ground_state": {"method": "r²SCAN", "program": "dft", "energy_above_hull_meV_per_atom": 21, "magnetic_order": "ferromagnetic"}, "notes_on_the_results": {"notes": ["Its heat of solution on Ge is 0.26 eV, counted from α-Ga (space group Cmce). That is for the growth of the host that favours the solute most, with a chemical potential, counted from the element at 0 K, of 0.00 eV for Ge, in equilibrium with elemental Ge. The heat would be 1.07 eV on Co and 1.26 eV on Mn, in the growth that favours each. At saturation the heat on Ge is 0.42 eV, with chemical potentials, counted from the elements at 0 K, of −0.16 eV for Ga and 0.00 eV for Ge, in equilibrium with elemental Ge, solid Mn₅Ge₃ from the Materials Project and solid MnGa from the Materials Project. The higher the heat at saturation, the less dissolves.", "With the Ga on Ge, relaxing moves the nearest atoms: 4 Co by 0.03 Å outwards; 5 Mn by 0.01 Å inwards on average. The Ga stays on the site, and as nearest neighbours has 4 Co at 2.33 to 2.38 Å and 5 Mn at 2.59 to 2.63 Å. By the cell's stress and the host's bulk modulus, each atom of Ga would shrink the crystal by 0.7 Å³, or 5% of a mean atom's volume. The Ga has next to no moment. It changes the crystal's net moment by −0.75 μB.", "On Co the Ga would change the volume by +11.8 Å³, and has 4 Ge at 2.45 to 2.50 Å, 2 Co at 2.65 Å and 4 Mn at 2.72 to 2.83 Å. On Mn it would change the volume by +3.5 Å³, and has 5 Ge at 2.62 to 2.71 Å, 6 Co at 2.63 to 2.86 Å and 2 Mn at 3.03 to 3.13 Å.", "No site between the atoms was calculated. Each cell was relaxed again after the Ga had been pushed 0.3 Å off its place, so that no symmetry could hold it. That gained no more than 0.02 eV. A lower form may still have been missed. Zero-point motion and the entropy of vibrations are left out.", "The remaining notes are on the crystal's structure and ground state.", "The crystal lies 21 meV per atom above another structure of this formula, one built by analogy with a form of MnRhGe, in space group Ima2."]}, "run_times": {"this_property": ["Choice of a supercell: 2 s on 16 vCPUs (Intel Xeon).", "r²SCAN single point (12 atoms, 960 k-points, spin-polarised): 2.5 min on 4 vCPUs (Intel Xeon 6975P-C).", "r²SCAN single point, 2 runs (12 atoms, 960 k-points, spin-polarised): 44 to 47 s each on 16 vCPUs (AMD EPYC).", "r²SCAN single point, 3 runs (72 atoms, 160 k-points, spin-polarised): 7.0 to 10 min each on 32 vCPUs, summing to 24 min.", "r²SCAN relaxation in a fixed cell, 9 runs (72 atoms, 18 k-points, spin-polarised): from 2.9 min (4 steps) to 4.0 min (6 steps) on 16 vCPUs (AMD EPYC), summing to 32 min.", "Together these used 22 vCPU-hours.", "Its runs, timed or not, include those on the perfect crystal, but not any shared ones behind its elements' energies and its competing phases."]}}